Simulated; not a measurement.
{"formula": "AuGaO2", "space_group": "P6_3/mmc", "property": "Bader charges", "method": {"name": "r²SCAN, with Bader's analysis of the density", "program": "our DFT code", "known_error": "In our tests on over 100 crystals, our DFT code's and VASP's mean charges of an element differed by 0.01 e in the median, and by about 0.3 e at most, in perchlorates, where our DFT code's match a calculation with all the electrons."}, "notes": ["A Bader charge is not an oxidation state: in a salt it's usually smaller, and in an alloy it also counts how the atoms share the space.", "Our own script averages the atoms' charges, and gives any maximum of the density on a bond between two like atoms of a non-metal or metalloid to those atoms.", "The values leave out spin–orbit coupling."], "caution": "The crystal's structure or ground state is in some doubt; see the notes after the results.", "values": {"mean_charges_e": {"Au": 0.44, "Ga": 1.99, "O": -1.22}, "mean_basin_volumes_Å3": {"Au": 18.9, "Ga": 7.1, "O": 11.1}}, "structure": {"cell": {"a": 3.003, "c": 12.32}, "sites": [["Au", "2c", "1/3", "2/3", 0.25], ["Ga", "2a", 0, 0, 0], ["O", "4f", "1/3", "2/3", 0.0802]], "relaxed_in": "r²SCAN", "starting_structure": "a calculated one from the Materials Project"}, "ground_state": {"method": "r²SCAN", "program": "our DFT code", "energy_above_hull_meV_per_atom": 3, "magnetic_order": "none"}, "notes_on_the_results": {"notes": ["The remaining notes are on the crystal's structure and ground state.", "In r²SCAN, a gap as narrow as this crystal's is often half the real one, or less."]}, "run_times": {"this_property": ["Our DFT code, r²SCAN single point with Bader charges (8 atoms, 432 k-points): 8 s on 4 vCPUs (AMD EPYC)."]}}